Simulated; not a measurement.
{"formula": "CoTi2O5", "space_group": "C2/c", "property": "dielectric response", "method": {"name": "r²SCAN+U (U = 2.3 eV on Co and 1.4 eV on Ti) finite displacements for the vibrations and the Born charges, by forces and Berry phases, and HSE06 perturbation theory for the electronic permittivity, at 0 K, in its magnetic order and averaged over that order's domains", "program": "dft", "known_error": "In our tests of this method on magnetic insulators in which HSE06 gave a value, most of them with a U, the electronic permittivity was typically 5% from the measured one (12 crystals, whose mean errors reached 10%), and the static one typically 7% (15, many measured at room temperature, whose mean errors reached 21%)."}, "notes": ["Perturbation theory here doesn't take r²SCAN with spin, so the electronic permittivity is HSE06's, on the same structure.", "The indices and the reflectance, at normal incidence, hold well below the gap and above the vibrations, and the polarisability is by Clausius and Mossotti's relation. A single permittivity is a mean over directions, and the single index and the reflectance follow from the mean electronic permittivity. The principal indices are listed lowest first, and the birefringence is their spread.", "Tensors have x along a and y in the plane of a and b, and a Born tensor is that of the atom at its site's listed position, with a row for each direction of the field. An element's sites are numbered in the structure's order.", "The listed frequencies are harmonic, at Γ and transverse, with each degenerate set given once. Stability away from Γ wasn't calculated.", "The remaining notes are on the crystal's structure and ground state.", "In our tests on oxides, the gap in r²SCAN with a U missed measured ones by 0.5 eV on average, and was about as often too wide as too narrow.", "r²SCAN+U can choose the wrong magnetic order, or give one to a crystal that really has none."], "values": {"static_permittivity": 29.0, "electronic_permittivity": 5.29, "ionic_permittivity": 23.7, "refractive_index": 2.3, "principal_refractive_indices": [2.265, 2.28, 2.356], "birefringence": 0.091, "reflectance_below_the_gap": 0.155, "electronic_polarisability_Å3_per_formula_unit": 12.0, "static_permittivity_tensor": [[34.5, 0, -2.7], [0, 17.7, 0], [-2.7, 0, 34.9]], "electronic_permittivity_tensor": [[5.55, 0, -0.02], [0, 5.13, 0], [-0.02, 0, 5.2]], "born_charges_e": [{"site": "Co", "mean": 2.28, "tensor": [[2.14, -0.34, 0.07], [-0.27, 2.6, 0.23], [0.24, -0.01, 2.1]]}, {"site": "Ti", "mean": 5.55, "tensor": [[6.01, 0.6, -0.17], [-0.14, 5.03, -0.49], [-0.26, 0.75, 5.62]]}, {"site": "O1", "mean": -2.52, "tensor": [[-3.07, 0, 0.52], [0, -2.54, 0], [0.57, 0, -1.96]]}, {"site": "O2", "mean": -2.74, "tensor": [[-2.28, -0.29, 0.74], [-0.24, -1.88, 0.4], [0.63, 0.12, -4.07]]}, {"site": "O3", "mean": -2.69, "tensor": [[-3.27, 1.68, -0.86], [1.49, -3.18, 0.22], [-0.77, 0.13, -1.62]]}], "infrared_active_frequencies_cm-1": [144, 150, 178, 196, 224, 232, 251, 255, 257, 279, 326, 332, 358, 390, 401, 426, 439, 459, 506, 542, 562, 613, 720, 728], "permittivity_that_each_adds": [2.45, 0.01, 1.72, 0.26, 0.88, 0.01, 4.94, 4.3, 0.4, 0.92, 0.26, 0.0, 1.23, 1.75, 0.07, 1.27, 0.74, 1.43, 0.26, 0.05, 0.09, 0.3, 0.0, 0.38], "other_optical_frequencies_cm-1": [141, 156, 182, 209, 268, 281, 282, 314, 364, 380, 406, 422, 457, 464, 471, 528, 547, 570, 590, 623, 769], "highest_polar_longitudinal_frequency_cm-1": 882}, "structure": {"cell": {"a": 10.023, "b": 5.147, "c": 7.046, "beta": 110.52}, "sites": [["Co", "4a", 0, 0, 0], ["Ti", "8f", 0.1333, 0.4846, 0.2182], ["O", "4e", 0, 0.2163, 0.25], ["O", "8f", 0.086, 0.3569, 0.944], ["O", "8f", 0.1946, 0.1735, 0.6656]], "relaxed_in": "r²SCAN+U (U = 2.3 eV on Co and 1.4 eV on Ti)", "starting_structure": "a calculated one from the Open Quantum Materials Database"}, "ground_state": {"method": "r²SCAN+U", "program": "dft", "energy_above_hull_meV_per_atom": 25, "magnetic_order": "antiferromagnetic"}, "notes_on_the_results": {"notes": ["Of the 23.7 that the ions add to the mean permittivity, 4.94 comes from the vibration at 251 cm⁻¹ (kinetic energy 53% O, 33% Co and 14% Ti), 4.30 from that at 255 cm⁻¹ (67% O, 20% Ti and 14% Co) and 2.45 from that at 144 cm⁻¹ (60% Co and 35% Ti). The polar vibrations' mean frequency, weighted by what each adds and taken over inverse squares, is 242 cm⁻¹.", "The lowest optical vibration's kinetic energy is 88% Ti and 12% O, and the highest one's 94% O.", "The structure's symmetry forbids piezoelectricity.", "For comparison, the crystal was relaxed again and calculated wholly in PBEsol, with a U of 3.32 eV on Co. Its volume there is 1.6% smaller. Its gap on the k-mesh is then 1.82 eV. That gives a mean electronic permittivity of 6.72 and a static one of 35.3, with the lowest vibration at 128 cm⁻¹. That relaxation, and any run in PBEsol with phonons or Berry phases, count in this record's times, but not in its values.", "The remaining notes are on the crystal's structure and ground state.", "The crystal lies 25 meV per atom above another structure of this formula, one from the Materials Project in space group Cmcm."]}, "run_times": {"this_property": ["r²SCAN+U finite-difference Γ-point phonons with their ground state (32 atoms, 60 k-points, spin-polarised): 24 min on 16 vCPUs (AMD EPYC).", "r²SCAN+U single point with Berry-phase polarisation, 49 runs (32 atoms, 80 k-points, spin-polarised): 18 s to 2.6 min each on 16 vCPUs, summing to 63 min.", "HSE06 single point (32 atoms, 18 k-points, spin-polarised): 19 min on 16 vCPUs (Intel Xeon).", "HSE06 DFPT permittivity and Born charges with their ground state (32 atoms, 18 k-points, further k-points of its own for the field's response, spin-polarised): 5.0 min on 32 vCPUs (AMD EPYC).", "PBEsol+U single point, 3 runs (32 atoms, spin-polarised): from 8 s (36 k-points) to 52 s (120 k-points) on 16 vCPUs, summing to 77 s.", "PBEsol+U search for the lowest filling of the orbitals (32 atoms, 8 k-points, spin-polarised, light settings): 89 s on 4 vCPUs (AMD EPYC).", "PBEsol+U relaxation (32 atoms, 36 k-points, spin-polarised, 8 steps): 19 s on 16 vCPUs (AMD EPYC).", "PBEsol+U single point with band energies, 3 runs (32 atoms, 120 k-points, spin-polarised): from 30 s (bands at 15 k-points) to 69 s (bands at 111 k-points) on 16 vCPUs (Intel Xeon), summing to 2.3 min.", "PBEsol+U DFPT Γ-point phonons, permittivity and Born charges with their ground state (32 atoms, 60 k-points, 96-point k-mesh for the field's response in a reduced basis, spin-polarised): 6.7 h on 16 vCPUs (Intel Xeon).", "Together these used 139 vCPU-hours."]}}